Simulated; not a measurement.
{"title": "F• breaking the Ge–Ge back bond of (*Ge)₂(*GeH)GeF, on Ge(100)-(2×1), with one H on each dimer atom", "sort": "a radical's attack on a back bond", "process": "chemical etching, by neutral molecules or atoms in a vacuum, with no ions, light or solvent", "equation": "(*Ge)₂(*GeH)GeF + F(g) → (*Ge)(*GeH)GeF₂ + *Ge•", "notation": "A star marks an atom that is bound to the rest of the solid, a dot a dangling bond, and (g) one molecule or atom in the gas.", "surface": "Ge(100)-(2×1), with one H on each dimer atom. On the reacting Ge atom, F took the place of H.", "molecules": ["F, fluorine atom"], "series": [{"series": "A radical breaks one of a surface atom's bonds (the etchant: F; the surface: Ge(100)-(2×1), with one H on each dimer atom; the site: 1; the atom's end groups: F; the atom's bonds to the solid: 3; the atom that the radical attacks: the reacting one; the kind of bond: one to the solid)", "what_changes": "the bond", "here": "to *Ge (a back bond)"}, {"series": "A radical breaks one of a surface atom's bonds (the etchant: F; the atom's end groups: F; the atom's bonds to the solid: 3; the atom that the radical attacks: the reacting one; the kind of bond: one to the solid)", "what_changes": "the surface and its site, and where an atom has unlike bonds the one that breaks", "here": "Ge(100)-(2×1), with one H on each dimer atom; site 1; (*Ge)₂(*GeH)GeF; bond to *Ge (a back bond)"}, {"series": "A radical breaks one of a surface atom's bonds (the etchant: F; the surface: Ge(100)-(2×1), with one H on each dimer atom; the site: 1; the atom's end groups at first: F; the atom that the radical attacks: the reacting one; the kind of bond: one to the solid; the earlier steps' gas: HF)", "what_changes": "the number of earlier steps on that atom, and where an atom has unlike bonds the one that breaks", "here": "0, (*Ge)₂(*GeH)GeF, bond to *Ge (a back bond)"}, {"series": "A radical breaks one of a surface atom's bonds (the etchant: X; the surface: Ge(100)-(2×1), with one H on each dimer atom; the site: 1; the bond: to *Ge (a back bond); the atom's end groups: X; the atom's bonds to the solid: 3; the atom that the radical attacks: the reacting one)", "what_changes": "the halogen X", "here": "F"}], "method": {"slab": "The slab was cut from the bulk crystal, with 7 atomic layers and an H-capped back. The lowest 2 layers and their H are held. For this record DFT relaxed all but the 32 held atoms of the slab's 80 (Ge₅₆H₂₃F), in a periodic cell of 11.31 by 11.31 Å at 90° (1.28 nm²) that is 25 Å high.", "dft": "Plane-wave PAW DFT, with a cutoff of 570 eV (around which the plane waves fade out), a 2×2 mesh of k-points shifted from Γ by 0.5 and 0.5 of a step, Gaussian smearing of 0.01 eV and a dipole correction. Each gas is one molecule in a box, at the same cutoff. Structures were converged on r²SCAN+rVV10's own forces, to 0.03 eV/Å unless a doubt says otherwise, by our optimiser, in which a learned potential only chooses the next point. Each energy is then a single point with a search for lower electronic states, magnetic ones included. The values in HSE06-D3(BJ), rev-vdW-DF2 and RPBE are such single points on r²SCAN+rVV10's structures, and not those methods' own minima or saddles. RPBE has no dispersion term, so can put a state that dispersion binds, as it does a large adsorbed molecule, far too high.", "search": "Paths were searched with the potential PET-MAD (PET-MAD-S 1.6, learned from r²SCAN without spin), with D3(BJ) added. From 2 choices of reacting atoms it relaxed 101 poses with the bonds half made, tried to climb from 13 of them to saddles, and drove the bonds from 26 other starts, and found 1 path. 3 of the lowest paths were then tried in DFT. The record gives one that runs downhill from the gas if there is one, and otherwise the lowest, preferring those without side reactions. Each saddle has a negative curvature in DFT, and was followed down on both sides. A lower path, or another reaction altogether, may exist. Any barrier between the gas and the path's start wasn't searched for in DFT. Beside those counts, a second search from 28 new starts, with another learned potential, offered DFT two further paths. The path that is given came from it. Paths that begin after some other reaction were refused. That was so for 25 of the first search's tries, so another reaction may come first. The lowest product was also sought by a second search, from new starts. Products with no other broken bond were also sought from every side of the bond. In a further try DFT led the etchant to the bond along 5 open lines, which PET-MAD had helped to choose. On a line, one of the etchant's atoms was held near points 0.2 Å apart while the rest relaxed roughly, and was then let go. Saddles were sought freely from the humps of any line that ended as asked. Of 5 starts, 2 gave the step's new bonds with no other change, and 3 took the etchant to another atom or bond. That gave no whole path that could be used.", "zero_point_terms": "They are harmonic, from the vibrations of 12 atoms at and around the reacting bonds, with all the others held.", "warnings": "The optimiser's points go through the program's interface for dynamics, which can warn of a trajectory's energy whenever the search jumps to an unrelated structure. A real change of electronic state at a given structure shows against its single point, and is then listed as a doubt."}, "known_errors": ["For five abstractions of H from silanes and germane by H or Br atoms in the gas, whose measured activation energies are 0.03 to 0.22 eV, r²SCAN+rVV10 and HSE06-D3(BJ) gave no barrier, and CCSD(T) on r²SCAN+rVV10's paths was 67% too low, so all missed our mark. The highest step of one atom's removal didn't predict the measured activation energies of eight whole etches of Si and SiO₂, and missed our mark. Three of those, all by halogens or their atoms, had a stage for which no path to a stable product was found, and the other five were off by 0.8 eV on average (about 80%).", "In a random 44 steps with a whole barrier, a harder search from another seed moved that by a mean 0.04 eV (3%), and lowered no highest saddle by over 0.05 eV, but in two it found only a barrier 0.3 or 0.5 eV (5 or 48%) higher. Of eight with a partial or stray path, it lowered one by 1.05 eV (75% of those barriers' mean). Of 11 with no barrier, it gave a saddle in one. ", "Energies are electronic ones, extrapolated to no smearing, with no zero-point, thermal or entropy terms and no spin–orbit coupling. They hold for this slab and coverage, and the slab's size wasn't varied for this case."], "doubts": ["Semilocal DFT spreads an unpaired electron too widely, which usually lowers a radical's barriers, and can remove them.", "Some of these results are doubtful; see the notes after them."], "reacting_bonds": {"mechanism_searched": "The radical binds to the reacting Ge atom, and the bond parts. An attack on the bond's other atom is another step.", "site_and_mechanism": "directly", "bonds_to_form": ["Ge49–F81"], "bonds_to_break": ["Ge49–Ge41"]}, "outcome": "One saddle was found on the path. The etchant first binds elsewhere (Ge50–F81), so the path starts from there. One line along which DFT led the etchant ended with the step's bonds made and parted, but only after the etchant had bound to another atom and been led on from there.", "values": [{"quantity": "barrier, from where the etchant first binds", "definition": "The energy of the saddle less that of the path's start.", "eV": {"r²SCAN+rVV10": 0.07, "HSE06-D3(BJ)": 0.13, "rev-vdW-DF2": 0.03, "RPBE": 0.06}, "agreement": "The slab's 3 methods with dispersion span 0.10 eV.", "zero_point_term_to_add_eV": {"r²SCAN+rVV10": -0.02}}, {"quantity": "saddle's energy from the gas", "definition": "The energy of the saddle less that of the reactants apart. It's negative where the saddle lies below the gas's level.", "eV": {"r²SCAN+rVV10": -2.89, "HSE06-D3(BJ)": -2.42, "rev-vdW-DF2": -3.35, "RPBE": -2.85}, "agreement": "The slab's 3 methods with dispersion agree on the sign, and span 0.93 eV, or 32% of r²SCAN+rVV10's value. RPBE, without dispersion, has the same sign as r²SCAN+rVV10.", "zero_point_term_to_add_eV": {"r²SCAN+rVV10": 0.02}}, {"quantity": "reverse barrier, for a part of the step", "definition": "The energy of the saddle less that of the path's end.", "eV": null, "withheld_because": ["The path's end isn't the equation's product, since Ge49–Ge41 formed again as it relaxed."]}, {"quantity": "reaction energy", "definition": "The energy of the path's end less that of the reactants apart. It's negative where the step releases energy. The product is the minimum in which this path ends, and may not be the lowest.", "eV": null, "withheld_because": ["The path's end isn't the equation's product, since Ge49–Ge41 formed again as it relaxed."]}, {"quantity": "reaction energy to the lowest product found", "definition": "The same equation's energy, to the lowest product of a separate search over sites and conformers, which a learned potential proposed and DFT relaxed. No path to that product was calculated. This case's series take this value. Its route or site: directly. In it Ge41 is bonded to Ge36, Ge56 and Ge33; Ge49 is bonded to F81, F80, Ge52 and Ge42; F81 is bonded to Ge49.", "eV": {"r²SCAN+rVV10": -3.17, "HSE06-D3(BJ)": -2.89, "rev-vdW-DF2": -3.47, "RPBE": -2.99}, "agreement": "The slab's 3 methods with dispersion agree on the sign, and span 0.58 eV, or 18% of r²SCAN+rVV10's value. RPBE, without dispersion, has the same sign as r²SCAN+rVV10."}], "states": {"about": "All of these are r²SCAN+rVV10's, unless a key names another method. An atom's number is its place in the cell, and a bonded neighbour is any atom within about 1.3 times the sum of the covalent radii, which at a saddle can be a mere contact. Energies count from the surface before the step, with any arriving gas far away. An imaginary wavenumber is from DFT's curvature along a direction that the optimiser's model gave, so its size is a lower limit. Stiff vibrations are the harmonic ones above 1300 cm⁻¹, of the atoms around the reacting bonds alone. Bader's charges are left out where their basins were doubtful, and on a slab with covalent bonds between like atoms, where their signs can mislead. Löwdin's are on another scale, and are too positive by the electrons that their orbitals miss, as their mean shows. Atoms' moments are Hirshfeld's. A slab's gap and edges are those of the whole thin slab at its k-points, surface states and underside included, so they aren't the material's own. Those points omit Γ, so they can overstate even the slab's gap, and serve only to compare states. The dipole is the whole cell's, and is positive where its positive end is on top.", "in_order": [{"state": "the surface before the step", "is": "a minimum", "lengths_Å": {"Ge49–Ge41": 2.45}, "stiff_vibrations_per_cm": [2064, 2067], "bonded_neighbours_Å": {"Ge41": "Ge56 2.44, Ge49 2.45, Ge36 2.45, Ge33 2.48", "Ge49": "F80 1.76, Ge41 2.45, Ge42 2.45, Ge52 2.50"}, "loewdin_charges_e": {"Ge41": -0.02, "Ge49": 0.59, "mean of all atoms": 0.03}, "gap_eV": {"r²SCAN+rVV10": 1.4, "HSE06-D3(BJ)": 1.79}, "band_edges_from_the_vacuum_eV": {"r²SCAN+rVV10": {"highest_filled": -5.22, "lowest_empty": -3.82}, "HSE06-D3(BJ)": {"highest_filled": -5.41, "lowest_empty": -3.62}}, "dipole_e_Å": -0.22}, {"state": "the arriving gas", "is": "an atom of F", "bonded_neighbours_Å": {"F81": "none"}, "loewdin_charges_e": {"F81": 0.0, "mean of all atoms": 0.0}, "moments_muB": {"molecule": 1.0, "F81": 1.0}}, {"state": "the path's start", "is": "a minimum", "energy_eV": -2.96, "lengths_Å": {"Ge49–F81": 2.76, "Ge49–Ge41": 2.47}, "stiff_vibrations_per_cm": [2072, 2084], "bonded_neighbours_Å": {"Ge41": "Ge36 2.44, Ge56 2.46, Ge33 2.46, Ge49 2.47", "Ge49": "F80 1.75, Ge41 2.47, Ge42 2.49, Ge52 2.50", "F81": "Ge50 1.84"}, "loewdin_charges_e": {"Ge41": -0.03, "Ge49": 0.65, "F81": -0.52, "mean of all atoms": 0.03}, "gap_eV": {"r²SCAN+rVV10": 0.0, "HSE06-D3(BJ)": 0.0}, "dipole_e_Å": -0.42, "other_bonds_since_the_reactants": "Ge50–F81 formed"}, {"state": "the saddle", "is": "a saddle", "energy_eV": -2.89, "lengths_Å": {"Ge49–F81": 2.22, "Ge49–Ge41": 2.59}, "angles_deg": {"Ge41–Ge49–F81": 178}, "imaginary_wavenumber_per_cm": 124, "stiff_vibrations_per_cm": [2069, 2078], "bonded_neighbours_Å": {"Ge41": "Ge36 2.45, Ge56 2.47, Ge33 2.47, Ge49 2.59", "Ge49": "F80 1.75, F81 2.22, Ge52 2.49, Ge42 2.50, Ge41 2.59", "F81": "Ge50 2.03, Ge49 2.22"}, "loewdin_charges_e": {"Ge41": -0.04, "Ge49": 0.75, "F81": -0.52, "mean of all atoms": 0.03}, "gap_eV": {"r²SCAN+rVV10": 0.0, "HSE06-D3(BJ)": 0.0}, "dipole_e_Å": -0.41, "other_bonds_since_the_reactants": "Ge50–F81 formed"}, {"state": "the path's end", "is": "a minimum", "lengths_Å": {"Ge49–F81": 1.8, "Ge49–Ge41": 2.88}, "stiff_vibrations_per_cm": [2071, 2076], "bonded_neighbours_Å": {"Ge41": "Ge36 2.44, Ge56 2.46, Ge33 2.47, Ge49 2.88", "Ge49": "F80 1.75, F81 1.80, Ge52 2.49, Ge42 2.53, Ge41 2.88", "F81": "Ge49 1.80"}, "loewdin_charges_e": {"Ge41": -0.01, "Ge49": 0.94, "F81": -0.51, "mean of all atoms": 0.03}, "gap_eV": {"r²SCAN+rVV10": 0.0, "HSE06-D3(BJ)": 0.0}, "dipole_e_Å": -0.44}]}, "structures": {"about": "Positions in Å of the reacting groups and the atoms that hold them, with the vacuum along +z. The minima and saddles are r²SCAN+rVV10's. The slab is periodic in its plane, so two bonded atoms may be printed a cell apart.", "the path's start": "Ge33 2.83 5.66 12.70; Ge36 5.66 2.82 12.45; Ge41 4.29 4.15 13.98; Ge42 7.17 7.06 14.04; Ge49 6.20 5.10 15.24; Ge50 8.96 7.52 15.73; Ge52 7.97 3.34 15.31; Ge56 3.35 2.28 15.28; F80 5.55 5.46 16.82; F81 8.29 6.12 16.71", "the saddle": "Ge33 2.85 5.64 12.74; Ge36 5.66 2.84 12.48; Ge41 4.37 4.20 14.05; Ge42 7.13 7.07 13.96; Ge49 6.39 5.15 15.37; Ge50 8.95 7.66 15.54; Ge52 8.02 3.27 15.30; Ge56 3.38 2.30 15.28; F80 5.56 5.42 16.89; F81 8.11 6.03 16.44", "the path's end": "Ge33 2.84 5.64 12.74; Ge36 5.66 2.85 12.47; Ge41 4.38 4.21 14.04; Ge42 7.12 7.02 14.03; Ge49 6.58 5.16 15.64; Ge50 9.02 7.97 15.29; Ge52 8.06 3.18 15.31; Ge56 3.40 2.32 15.28; F80 5.29 5.17 16.84; F81 7.79 5.82 16.80"}, "notes_on_the_results": {"doubts": ["The program warned of the electronic state or energy of the lowest product (changed spin).", "Another proposed path, which might be lower, came to nothing in DFT. The path has a hump, at which no saddle was found.", "One of the potential's lowest adsorbed complexes reacted as DFT relaxed it, by this step or another, so there may be a way with no barrier.", "In the path's start, the saddle and the path's end the total moment doesn't fit the number of electrons, since levels are partly filled over the k-points. That is no true spin state of one reacting site."]}, "run_times": ["r²SCAN+rVV10 relaxation, with the learned potential PET-MAD choosing the steps, 6 runs (80 to 81 atoms): 89 to 1,561 s each on 16 vCPUs (AMD EPYC, AMD EPYC 9755, Intel Xeon, Intel Xeon 6975P-C).", "r²SCAN+rVV10 single point, with a search for lower electronic states, 9 runs (80 to 81 atoms): 145 to 609 s each on 16 vCPUs (AMD EPYC, AMD EPYC 9755, Intel Xeon, Intel Xeon 6975P-C).", "search for the step's paths with the learned potential PET-MAD and D3(BJ) (81 atoms): 3,457 s on 16 vCPUs (AMD EPYC).", "starts for a second search with the learned potential PET-MAD and D3(BJ) (81 atoms): 79 s on 8 vCPUs (Intel Xeon).", "searches for saddles and their ends with a learned potential, and not DFT (81 atoms): 43 s on one shared H100.", "single points on a second search's paths with the learned potential PET-MAD and D3(BJ) (81 atoms): 97 s on 4 vCPUs (AMD EPYC).", "r²SCAN+rVV10 relaxation of a molecule in the DFT code, with the learned potential PET-MAD choosing the steps (1 atoms): 19 s on 8 vCPUs (AMD EPYC).", "r²SCAN+rVV10 single point of a molecule in the DFT code, with a search for lower electronic states (1 atoms): 22 s on 8 vCPUs (AMD EPYC).", "r²SCAN+rVV10 search for saddles and their ends in the DFT code, with the learned potential PET-MAD choosing the steps (81 atoms): 21,984 s on 16 vCPUs (Intel Xeon).", "search for the lowest product with the learned potential PET-MAD and D3(BJ) (81 atoms): 171 s on 16 vCPUs (AMD EPYC).", "first guesses at the step's saddles with the learned potential PET-MAD and D3(BJ) (81 atoms): 119 s on 16 vCPUs (AMD EPYC).", "relaxations with a learned potential, and not DFT (81 atoms): 21 s on one shared H100.", "checks of the proposed structures with the learned potential PET-MAD and D3(BJ) (81 atoms): 23 s on 8 vCPUs (AMD EPYC).", "rev-vdW-DF2 single point, with a search for lower electronic states, 2 runs (80 to 81 atoms): 87 to 219 s each on 16 vCPUs (Intel Xeon).", "RPBE single point, with a search for lower electronic states, 2 runs (80 to 81 atoms): 108 to 364 s each on 16 vCPUs (Intel Xeon).", "HSE06-D3(BJ) single point, with a search for lower electronic states, 2 runs (80 to 81 atoms): 24 to 54 s each on one H100.", "rev-vdW-DF2 single point of a molecule in the DFT code, with a search for lower electronic states (1 atoms): 17 s on 8 vCPUs (AMD EPYC).", "RPBE single point of a molecule in the DFT code, with a search for lower electronic states (1 atoms): 8 s on 8 vCPUs (AMD EPYC).", "HSE06-D3(BJ) single point of a molecule in the DFT code, with a search for lower electronic states (1 atoms): 10 s on 8 vCPUs (AMD EPYC).", "rev-vdW-DF2 single points on 3 structures in the DFT code, with a search for lower electronic states (81 atoms): 636 s on 16 vCPUs (Intel Xeon).", "RPBE single points on 3 structures in the DFT code, with a search for lower electronic states (81 atoms): 556 s on 16 vCPUs (Intel Xeon).", "HSE06-D3(BJ) single points on 3 structures in the DFT code, with a search for lower electronic states (81 atoms): 98 s on one H100.", "r²SCAN+rVV10 force constants by finite differences in the DFT code, 4 runs (80 to 81 atoms): 1,717 to 4,290 s each on 16 vCPUs (AMD EPYC 9755).", "r²SCAN+rVV10 force constants by finite differences in the DFT code (1 atoms): 24 s on 8 vCPUs (AMD EPYC).", "search for open lines to the bond with the learned potential PET-MAD and D3(BJ) (81 atoms): 548 s on 16 vCPUs (AMD EPYC).", "r²SCAN+rVV10 search for a direct attack in the DFT code, with the learned potential PET-MAD choosing the steps, 5 runs (81 atoms): 1,444 to 12,451 s each on 16 vCPUs (AMD EPYC, Intel Xeon).", "search for an intact product with the learned potential PET-MAD and D3(BJ) (81 atoms): 296 s on 16 vCPUs (AMD EPYC)."]}